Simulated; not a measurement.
{"formula": "La3Ir3Ga2", "space_group": "Cmcm", "property": "Bader charges", "method": {"name": "r²SCAN, with Bader's analysis of the density", "program": "our DFT code", "known_error": "In our tests on over 100 crystals, our DFT code's and VASP's mean charges of an element differed by 0.01 e in the median, and by about 0.3 e at most, in perchlorates, where our DFT code's match a calculation with all the electrons."}, "notes": ["Sites are numbered by element in the order of the structure's list, and are given only where an element's atoms differ by 0.05 e or more.", "A Bader charge is not an oxidation state: in a salt it's usually smaller, and in an alloy it also counts how the atoms share the space.", "Our own script averages the atoms' charges, and gives any maximum of the density on a bond between two like atoms of a non-metal or metalloid to those atoms.", "Electrons between the atoms, as in an electride, count as an atom's unless the density has a maximum there.", "The values leave out spin–orbit coupling."], "values": {"mean_charges_e": {"La": 1.39, "Ir": -1.56, "Ga": 0.25}, "charges_of_unlike_sites_e": {"La1": 1.31, "La2": 1.43, "Ir1": -1.77, "Ir2": -1.45}, "mean_basin_volumes_Å3": {"La": 22.6, "Ir": 26.6, "Ga": 15.4}}, "structure": {"cell": {"a": 4.143, "b": 12.019, "c": 14.318}, "sites": [["La", "4c", 0, 0.15, 0.25], ["La", "8f", 0, 0.4208, 0.112], ["Ir", "4c", 0, 0.8159, 0.25], ["Ir", "8f", 0, 0.1061, 0.0396], ["Ga", "8f", 0, 0.2791, 0.5802]], "relaxed_in": "r²SCAN", "starting_structure": "a calculated one from the Alexandria database"}, "ground_state": {"method": "r²SCAN", "program": "our DFT code", "energy_above_hull_meV_per_atom": 56, "magnetic_order": "none"}, "run_times": {"this_property": ["Our DFT code, r²SCAN single point with Bader charges (16 atoms, 288 k-points): 47 s on 16 vCPUs (Intel Xeon)."]}}